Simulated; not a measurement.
{"film": "amorphous Ga–Zn oxide (Ga:Zn = 2:1)", "defect": "one N in place of an O", "series": "N atoms in place of O in amorphous Ga–Zn oxide (Ga:Zn = 2:1), from site to site", "method": "Plane-wave PAW DFT in our DFT code, at the one k-point (¼, ¼, ¼) and at the film's own fixed lattice. r²SCAN found the structures, with the middle of a smooth cutoff at 330 eV in the searches and then at 540 eV. HSE06, DD-PBE0 and HISS are single points at those structures, at 510 eV. DD-PBE0 has 1/ε∞ = 0.313 of exact exchange, by the film's calculated ε∞, and HISS is a double range-separated hybrid. An even number of electrons was relaxed without spin, and then tested for a lower magnetic state in r²SCAN, but not in the hybrids. \"HSE06, relaxed\" is no single point, but has each structure converged again in HSE06. At each charge DFT relaxed starting structures about the site. Where a first round of those gave a form of the wanted sort, with an even number of electrons, a learned potential proposed more. The lowest form of that sort was taken, which needn't be the lowest in the cell. Where hops were searched, it then settled, step by step, into any lower minimum that it reaches with its charge kept, either over less than 0.2 eV or, if that minimum is no hop away, by a way no higher than its lowest hop. The film wasn't annealed about it. At −1 it's the ion N³⁻ at the chosen O's site, or within 2.5 Å of it. At 0 that N has one hole, and at +1 it's bonded to a neighbouring O, wherever the two then lie. A lone N with two holes, or one that is bonded to several O, wasn't searched. A single hole counts as trapped if two atoms have at least 0.45 of its spin in r²SCAN, by Hirshfeld's moments. r²SCAN tends to spread a hole, and to distort the film too little about it. It may find none where a hybrid would, and the hybrids' single points may bind one too weakly. That, or a missed form, would make the correlation energy U too low. A formation energy has the Fermi level at the same method's conduction edge, counts N from ½N₂ and O from ½O₂ at rest, and has Kumagai and Oba's correction for a charge's images. A level (q/q′) is the Fermi level at which those charges' lowest forms tie. Unless they say otherwise, levels are counted from the same method's conduction edge in the perfect cell, with its atoms at rest, so a positive one is in the band. The valence edge is that cell's highest filled level, and a level under it means that the holes would rather be in the band. Two charges' forms may lie at different places, and what is calculated from both then includes the energy of that move. The edges are from a 2×2×2 mesh through Γ. Electrons that spread over more than a quarter of the atoms are the band's, and give no value. Atoms' charges and spins, lengths and harmonic wavenumbers are r²SCAN's, the last with all but the defect's own atoms held. A free energy adds the ideal gases, those atoms' modes and an O₂'s spin states, less the chosen O's three modes for each O of the film that those atoms include or replace, and no other change in the film's vibrations or edges. To see whether the glass itself had relaxed, each of r²SCAN's forms was undone and relaxed, which can miss a gain. A form one hop away wasn't, and may include one. It's the end of a hop that was recorded, and others may end lower. In, Ga and Zn count as bonded to O, F or N within 2.65, 2.35 and 2.5 Å, and to Cl within 0.35 more. Two anions are bonded within 2.1 Å, or 2.3 with Cl. A metal's count of O leaves out an added O₂. Its bond to O is broken or made if it passes that length by 0.15 Å on both sides. Coordinates are in Å from the middle of the defect's anions, or from the O that has most of a lone hole, as are a form's distances to the chosen site and to other forms. The film's change leaves out any atom that is added or taken out, with its bonds.", "film's_making": "The film is modelled by 8 cubic, periodic and stoichiometric cells of 168 atoms, with no surface and no hydrogen of their own. A learned potential cooled each from a melt, at 10 K/ps from 1,900 to 700 K, at no pressure. r²SCAN relaxed the cells to zero pressure, though a cube keeps a shear stress of about 1 GPa, and aged them: it put a vacancy (neutral, and +2) or a proton at each O, or a hydride beside each metal atom, relaxed, undid that and relaxed again, and kept any form that was over 0.04 eV lower with no O–O or metal–metal bond. A wider search can still find lower ones. A sputtered or ALD film isn't made so, and its structure may differ.", "known_errors": "At 30 sites of ten such defects in three compositions, r²SCAN's search was repeated with up to twice the starts and other random shakes. Of their 55 forms, 51 kept their energy within 0.05 eV. The other four differed by 0.3 to 0.5 eV (20 to 35% of r²SCAN's mean gap), two each way, so a search can miss a lower form. In cells four times as large, relaxed again in r²SCAN at the lower cutoff and with no new search, 55 formation energies moved by 0.13 eV, and 39 levels by 0.12 (root mean squares; both about 9% of that gap). Those of charged added O, of two holes and of two trapped electrons moved by up to 0.5. At the same structures, 16 r²SCAN levels differed in VASP by 0.04 eV, and 47 formation energies by 0.08 (root mean squares; 3 and 6% of that gap). From each method's conduction edge, 27 two-electron levels of added O, and of N, F or Cl in an O's place, lay on average 0.60 eV higher in r²SCAN than in the RPA with G₀W₀'s edge, and 0.42 higher in HSE06 (20 and 14% of G₀W₀'s gap). DD-PBE0's and HISS's differed from the RPA's by 2 and 4% of it (root mean squares).", "lab_check": "No energy or level of this defect in an amorphous film was compared with a measurement, so those and their trends with composition are unchecked. In crystals, the enthalpies of making Zn₃N₂, GaN and InN from their metals' oxides and N₂, with O₂ given off, were compared with measured ones, at 298 K and with r²SCAN's harmonic modes. HSE06's were 8% too low (0.39 eV for each N; a root mean square), which misses our bar of 0.2 eV, DD-PBE0's 8%, r²SCAN's 6% and HISS's 3%. HSE06's changes between metals were off by 22% of the measured changes, within our bar of 50%. In crystalline ZnO, the (0/−1) level's depth under the conduction edge was compared with a measured optical threshold. HSE06's was 45% too shallow (0.95 eV), which misses our bar of 0.3 eV, r²SCAN's 72%, DD-PBE0's 30% and HISS's 27%, though a threshold can overstate a level's depth. There HSE06 puts most of the neutral form's hole on N, as is observed. The level's change between oxides is unchecked. HSE06's gap of amorphous InGaZnO₄ is 21% under measured ones, and DD-PBE0's and HISS's are 8 to 9% over.", "cell": {"atoms": "Ga48 Zn24 O96", "side_Å": 12.69, "film's_density_g/cm³": 5.08}, "site": "cell 3, site 93 (Ga2Zn2), an O that was chosen at random, apart from its cell's others", "that_O_in_the_perfect_film": {"its_metals_(and_how_many_O_each_has)": "Ga at 1.85 Å (4 O), Ga at 2.03 Å (5 O), Zn at 2.12 Å (5 O), Zn at 2.15 Å (5 O)", "Bader_charge_e": -1.31, "electron's_potential_energy_over_the_mean_at_O_eV": 0.14, "atoms_within_3.5_Å_of_it_xyz": "O 0.00 0.00 0.00; Ga -1.14 1.44 -0.13; Ga 0.38 -1.34 -1.48; Zn -0.50 -1.41 1.51; Zn 1.72 1.27 0.27; O -0.36 -2.57 -0.26; O 0.10 2.78 0.13; O 2.09 0.17 1.90; O 0.16 -0.08 -2.91; O 2.25 -1.62 -1.34; O -2.17 1.45 -1.63; O -2.61 1.31 1.17; O -2.96 -1.37 -0.08; O 2.71 1.20 -1.44; O -0.93 -0.33 3.18; O 1.09 -2.68 1.96"}, "cell's_gap_eV": {"r²SCAN": 1.63, "HSE06": 2.83, "DD-PBE0": 4.18, "HISS": 3.8, "HSE06, relaxed": 2.89}, "calculated_static_permittivity_in_the_correction": 10.4, "charges": [{"charge": "+1", "starting_structures": "33", "it_is": "N bonded to an O", "bonds": ["O–N at 1.508 Å"], "its_anions": [{"atom": "O", "its_metals_(and_how_many_O_each_has)": "Ga at 1.95 Å (4 O), Zn at 1.97 Å (4 O)", "Bader_charge_e": -0.9}, {"atom": "N", "its_metals_(and_how_many_O_each_has)": "Ga at 1.93 Å (3 O), Zn at 2.02 Å (4 O), Ga at 2.05 Å (4 O)", "Bader_charge_e": -0.88}], "from_the_chosen_site_Å": 0.9, "film's_change": {"furthest_move": "O by 1.76 Å", "move_over_0.5_Å": "2 O, 2 Zn and 1 Ga", "bonds_broken": "1 Ga–O and 2 Zn–O", "bonds_made": "1 Ga–O and 2 Zn–O"}, "atoms_within_3.5_Å_xyz": "O 0.67 0.16 0.32; N -0.67 -0.16 -0.32; Zn -1.40 -1.48 1.02; Zn 1.31 1.82 -0.53; Ga -1.71 1.44 -0.57; Ga -0.28 -1.33 -1.95; Ga 1.72 -1.34 0.97; O 1.62 -1.54 -1.83; O -0.50 2.85 -0.45; O -1.04 -2.70 -0.85; O 0.45 -2.65 1.42; Ga 0.65 0.91 2.93; O -0.64 2.13 2.24; O -1.60 -0.31 2.72; O 1.98 -0.39 2.51; O 2.17 1.35 -2.17; O -0.49 -0.05 -3.40", "its_own_atoms'_wavenumbers_cm⁻¹": [806, 682, 540, 502, 356, 283], "formation_energy_eV": {"r²SCAN": 5.48, "HSE06": 5.72, "DD-PBE0": 6.34, "HISS": 6.37, "HSE06, relaxed": 5.72}, "of_which_the_images'_correction_in_r²SCAN_eV": 0.09, "to_add_for_a_free_energy_eV": {"against": "1 bar of N₂ and 0.2 bar of O₂", "100 °C": -0.04}}, {"charge": "0", "starting_structures": "8, of which 1 shared their charge with a band, or had no bond to hold it", "its_anions": [{"atom": "N", "its_metals_(and_how_many_O_each_has)": "Ga at 1.88 Å (3 O), Zn at 1.98 Å (4 O), Ga at 2.01 Å (4 O)", "Bader_charge_e": -1.17, "spin": 0.73}], "atoms_with_at_least_0.1_of_the_hole's_spin": [{"atom": "N", "its_metals_(and_how_many_O_each_has)": "Ga at 1.88 Å (3 O), Zn at 1.98 Å (4 O), Ga at 2.01 Å (4 O)", "Bader_charge_e": -1.17, "spin": 0.73, "is_the_defect's_own_atom": true}], "from_the_chosen_site_Å": 0.34, "film's_change": {"furthest_move": "O by 0.29 Å"}, "atoms_within_3.5_Å_xyz": "N 0.00 0.00 0.00; Ga -0.93 1.63 -0.15; Zn -0.34 -1.19 1.54; Ga 0.60 -1.14 -1.55; O -0.17 -2.53 -0.51; Zn 2.11 1.70 0.25; O 2.23 0.44 1.77; O 0.40 2.91 0.11; O -2.77 -1.13 -0.14; O 0.40 0.17 -2.98; O -1.94 1.74 -1.68; O -2.43 1.58 1.12; O 2.48 -1.38 -1.38; O -0.72 -0.05 3.20; O 1.27 -2.44 1.85", "formation_energy_eV": {"r²SCAN": 4.61, "HSE06": 4.71, "DD-PBE0": 4.72, "HISS": 4.75, "HSE06, relaxed": 4.7}}, {"charge": "−1", "starting_structures": "25", "it_is": "a nitride ion", "its_anions": [{"atom": "N", "its_metals_(and_how_many_O_each_has)": "Ga at 1.85 Å (3 O), Zn at 1.98 Å (3 O), Ga at 1.98 Å (4 O), Zn at 2.01 Å (4 O)", "Bader_charge_e": -1.57}], "from_the_chosen_site_Å": 0.1, "film's_change": {"furthest_move": "O by 0.50 Å", "bonds_broken": "1 Zn–O"}, "atoms_within_3.5_Å_xyz": "N 0.00 0.00 0.00; Ga -1.20 1.40 -0.18; Zn 1.71 0.97 0.22; Ga 0.29 -1.32 -1.45; Zn -0.48 -1.31 1.45; O -0.45 -2.66 -0.29; O 2.19 0.13 1.98; O 0.08 -0.13 -3.01; O 2.18 -1.66 -1.38; O -0.38 3.05 0.04; O -2.29 1.38 -1.67; O -2.73 1.26 1.16; O 2.68 1.14 -1.50; O -1.07 -0.39 3.19; O -3.12 -1.46 -0.09; O -0.09 2.10 2.74; O 0.99 -2.70 1.96", "its_own_atoms'_wavenumbers_cm⁻¹": [711, 542, 495], "highest_filled_Kohn–Sham_level,_where_it's_over_the_valence_edge_and_lies_at_the_defect,_from_the_conduction_edge_eV": {"HSE06": -2.33, "DD-PBE0": -3.62, "HISS": -3.18, "HSE06, relaxed": -2.38}, "formation_energy_eV": {"r²SCAN": 3.51, "HSE06": 3.23, "DD-PBE0": 2.73, "HISS": 3.01, "HSE06, relaxed": 3.2}, "of_which_the_images'_correction_in_r²SCAN_eV": 0.14, "to_add_for_a_free_energy_eV": {"against": "1 bar of N₂ and 0.2 bar of O₂", "100 °C": -0.04}}], "between_the_charges'_forms_in_r²SCAN_Å": {"+1 and 0": 1.1, "+1 and −1": 0.8, "0 and −1": 0.4}, "levels_from_the_conduction_edge_eV": {"(+1/−1)": {"r²SCAN": -0.98, "HSE06": -1.24, "DD-PBE0": -1.8, "HISS": -1.68, "HSE06, relaxed": -1.26}, "(+1/0)": {"r²SCAN": -0.87, "HSE06": -1.01, "DD-PBE0": -1.62, "HISS": -1.62, "HSE06, relaxed": -1.02}, "(0/−1)": {"r²SCAN": -1.1, "HSE06": -1.48, "DD-PBE0": -1.99, "HISS": -1.74, "HSE06, relaxed": -1.5}}, "those_levels_over_the_valence_edge_eV": {"(+1/−1)": {"r²SCAN": 0.65, "HSE06": 1.59, "DD-PBE0": 2.37, "HISS": 2.12, "HSE06, relaxed": 1.63}, "(+1/0)": {"r²SCAN": 0.77, "HSE06": 1.83, "DD-PBE0": 2.55, "HISS": 2.18, "HSE06, relaxed": 1.87}, "(0/−1)": {"r²SCAN": 0.53, "HSE06": 1.35, "DD-PBE0": 2.19, "HISS": 2.06, "HSE06, relaxed": 1.39}}, "correlation_energy_U,_the_second_electron's_level_less_the_first's_eV": {"r²SCAN": -0.23, "HSE06": -0.47, "DD-PBE0": -0.37, "HISS": -0.12, "HSE06, relaxed": -0.48}, "stablest_of_these_charges_at_the_conduction_edge,_before_any_hop": {"r²SCAN": "−1", "HSE06": "−1", "DD-PBE0": "−1", "HISS": "−1", "HSE06, relaxed": "−1"}, "those_methods_agree_on_it": true, "formation_energy_of_this_site's_bare_vacancy,_before_any_settling_elsewhere,_by_charge_eV": {"+2": {"r²SCAN": 4.1, "HSE06": 4.4, "DD-PBE0": 5.57, "HISS": 5.43, "HSE06, relaxed": 4.44}, "0": {"r²SCAN": 3.89, "HSE06": 3.71, "DD-PBE0": 3.84, "HISS": 4.12, "HSE06, relaxed": 3.71}}, "energy_of_filling_it_from_½N₂,_with_electrons_at_the_conduction_edge_eV": {"from charge 0 to −1": {"r²SCAN": -0.38, "HSE06": -0.48, "DD-PBE0": -1.11, "HISS": -1.11, "HSE06, relaxed": -0.51}, "from charge +2 to −1": {"r²SCAN": -0.59, "HSE06": -1.17, "DD-PBE0": -2.84, "HISS": -2.42, "HSE06, relaxed": -1.24}}, "notes": ["At charge +1, the film doesn't go back once the defect is undone, but in r²SCAN stays 0.07 eV over where it began."], "note_on_the_runs": "A run of rough relaxations has up to four, with the time of all and the steps of the longest.", "run_times": ["rough r²SCAN relaxations of a search, in our DFT code, 34 runs (168 atoms): 66 to 4,392 s each on 4 vCPUs (AMD EPYC, Intel Xeon).", "relaxations with a learned potential, and not DFT, 2 runs (168 atoms): 6 to 8 s each on one shared H100.", "r²SCAN relaxation and single point, in our DFT code, 5 runs (168 atoms): 177 to 594 s each on 8 vCPUs (AMD EPYC, Intel Xeon).", "single points in HSE06, DD-PBE0, HISS, with the search for lower states, in our DFT code, 4 runs (168 atoms): 39 to 106 s each on one H100.", "HSE06 relaxation and single point, in our DFT code, 4 runs (168 atoms): 20 to 40 s each on one H100.", "r²SCAN force constants by finite differences, in our DFT code, 3 runs (168 atoms): 182 to 711 s each on 8 vCPUs (AMD EPYC, Intel Xeon).", "the molecule N₂ in each method, with its modes, in our DFT code (2 atoms): 212 s on 8 vCPUs (Intel Xeon).", "the molecule O₂ in each method, in our DFT code (2 atoms): 43 s on one H200.", "single points in r²SCAN, HSE06, DD-PBE0, HISS, with the search for lower states, in our DFT code (168 atoms): 125 s on one H100.", "single points in HSE06, with the search for lower states, in our DFT code (168 atoms): 35 s on one H100."]}